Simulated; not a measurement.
{"formula": "NbWMo14", "space_group": "P4/mmm", "property": "Bader charges", "method": {"name": "r²SCAN, with Bader's analysis of the density", "program": "our DFT code", "known_error": "In our tests on over 100 crystals, our DFT code's and VASP's mean charges of an element differed by 0.01 e in the median, and by about 0.3 e at most, in perchlorates, where our DFT code's match a calculation with all the electrons."}, "notes": ["Sites are numbered by element in the order of the structure's list, and are given only where an element's atoms differ by 0.05 e or more.", "A Bader charge is not an oxidation state: in a salt it's usually smaller, and in an alloy it also counts how the atoms share the space.", "Our own script averages the atoms' charges, and gives any maximum of the density on a bond between two like atoms of a non-metal or metalloid to those atoms.", "Electrons between the atoms, as in an electride, count as an atom's unless the density has a maximum there.", "The values leave out spin–orbit coupling."], "structure": {"cell": {"a": 6.32, "c": 6.32}, "sites": [["Nb", "1a", 0, 0, 0], ["W", "1c", 0.5, 0.5, 0], ["Mo", "1b", 0, 0, 0.5], ["Mo", "1d", 0.5, 0.5, 0.5], ["Mo", "2e", 0, 0.5, 0.5], ["Mo", "2f", 0, 0.5, 0], ["Mo", "8r", 0.251, 0.251, 0.2514]], "relaxed_in": "r²SCAN", "starting_structure": "a calculated one from the Alexandria database"}, "values": {"mean_charges_e": {"Nb": 0.69, "W": -0.19, "Mo": -0.04}, "charges_of_unlike_sites_e": {"Mo1": -0.05, "Mo2": 0.07, "Mo3": -0.01, "Mo4": -0.01, "Mo5": -0.06}, "mean_basin_volumes_Å3": {"Nb": 14.1, "W": 17.1, "Mo": 15.8}}, "ground_state": {"method": "r²SCAN", "program": "our DFT code", "energy_above_hull_meV_per_atom": 1, "magnetic_order": "none"}, "run_times": {"this_property": ["Our DFT code, r²SCAN single point with Bader charges (16 atoms, 864 k-points): 35 s on 16 vCPUs (Intel Xeon)."]}}